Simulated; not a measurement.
{"formula": "CaICl", "space_group": "C2/m", "property": "band gap", "method": {"name": "HSE06, without phonons or spin–orbit coupling, but for the values that name the coupling", "program": "dft"}, "notes": ["The change that spin–orbit coupling makes to the gap is from HSE06 made self-consistent with it.", "Coordinates of k are in the reciprocal axes of the conventional cell."], "structure": {"cell": {"a": 13.875, "b": 4.314, "c": 7.322, "beta": 110.64}, "sites": [["Ca", "4i", 0.2473, 0, 0.2606], ["I", "4i", 0.1083, 0, 0.8204], ["Cl", "4i", 0.3514, 0, 0.6546]], "relaxed_in": "r²SCAN+rVV10", "starting_structure": "a calculated one from the Alexandria database"}, "values": {"band_gap_eV": 5.27, "gap_type": "direct", "valence_top_at": "zone-boundary point k = (1, 0, 0)", "conduction_bottom_at": "zone-boundary point k = (1, 0, 0)", "least_direct_gap_eV": 5.27, "band_gap_with_spin_orbit_eV": 4.99, "gap_type_with_spin_orbit": "indirect", "least_direct_gap_with_spin_orbit_eV": 5.11}, "ground_state": {"method": "r²SCAN+rVV10", "program": "dft", "energy_above_hull_meV_per_atom": 21, "band_gap_eV": 4.54, "band_gap_with_spin_orbit_eV": 4.28, "magnetic_order": "none"}, "notes_on_the_results": {"notes": ["The valence bands are as high at Γ, to within 0.01 eV.", "The remaining notes are on the crystal's structure and ground state.", "The crystal's relaxation began in space group P-1 with 6 atoms in the primitive cell, and ended within 0.03 Å of the higher symmetry of space group C2/m."], "on_the_method": {"known_error": "In our tests on ten ionic halides to which it gave 4 to 6 eV, HSE06 was 1.1 to 2.6 eV narrower than the measured band gap."}}, "run_times": {"this_property": ["HSE06 single point with band energies (6 atoms, 36 k-points, bands at 5 k-points): 11 s on 16 vCPUs (AMD EPYC).", "HSE06 single point (6 atoms, 30 k-points): 10 s on 16 vCPUs (Intel Xeon).", "HSE06+SOC single point (6 atoms, 30 k-points): 1.7 min on 16 vCPUs (Intel Xeon).", "Together these used 33 vCPU-minutes."]}}